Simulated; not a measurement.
{"formula": "BiInS3", "space_group": "Pnma", "property": "point defect", "of": {"defect": "Pb on Bi's site"}, "method": {"name": "HSE06 supercell at one k-point, with the atoms held where r²SCAN+rVV10 left them after a search in PBEsol, and corrected for its size", "program": "VASP 6.6.1, with our DFT code for the band gap and the permittivities, and pydefect 0.10.1 for the correction", "known_error": "Only two deep acceptors' levels were checked, which were 0.06 and 0.13 eV deeper than measured."}, "notes": ["Charges from +1 to −1 were calculated, in a supercell of 60 atoms whose images lie 10.1 Å apart. There, at one mean-value k-point, away from Γ, VASP relaxed seven defect structures with PBEsol, and then, with r²SCAN+rVV10, the best at each charge that the defect held. A relaxation stops, often at its first step in the second functional, once it is predicted to gain under 4 meV more in the first or 8 meV in the second, and that gain is counted. One that runs out of steps may have up to 50 meV left. The size correction (after Kumagai and Oba) uses a static permittivity of 18 to 35 by axis.", "Spin–orbit coupling is left out, and could move a level in the 6p shell of Pb by half an eV or more, though hardly one in its 6s shell.", "Only the nearest neighbours are listed, so longer bonds may be left out.", "The remaining notes are on the crystal's structure and ground state.", "Without spin–orbit coupling, the gap in r²SCAN+rVV10 of a compound of Pb, Bi or Po can be far wider than the real one, as it is in PbTe and Bi₂Te₃.", "With spin–orbit coupling a gap in r²SCAN+rVV10 is usually too narrow, so it needn't be nearer the real one than the gap without."], "caution": "Some of these results are doubtful; see the notes after them.", "values": {"host_band_gap_eV": 2.17, "stable_charges": [1, 0, -1], "transition_levels": [{"charges": "+1/0", "above_valence_band_eV": 0.27, "below_conduction_band_eV": 1.9}, {"charges": "0/-1", "above_valence_band_eV": 0.38, "below_conduction_band_eV": 1.8}]}, "structure": {"cell": {"a": 9.333, "b": 3.903, "c": 13.11}, "sites": [["Bi", "4c", 0.0166, 0.25, 0.155], ["In", "4c", 0.1571, 0.25, 0.5428], ["S", "4c", 0.1605, 0.25, 0.9776], ["S", "4c", 0.3053, 0.25, 0.7095], ["S", "4c", 0.4965, 0.25, 0.1153]], "relaxed_in": "r²SCAN+rVV10", "starting_structure": "a calculated one from the Alexandria database"}, "ground_state": {"method": "r²SCAN+rVV10", "program": "our DFT code", "energy_above_hull_meV_per_atom": 0, "magnetic_order": "none"}, "notes_on_the_results": {"notes": ["VASP then ran HSE06 on four of the defect's structures and on the perfect cell, with the atoms held. Those are the states that were stable in r²SCAN or might become so, and the hybrid hasn't tested any other charge. The valence-band top is the perfect cell's highest level, moved by r²SCAN's step from its k-point to the true top, and the gap of 2.2 eV is HSE06's by our DFT code. These values leave out spin–orbit coupling, which narrows the ground state's gap by 0.32 eV.", "As the Fermi level rises through the gap, the defect's charge goes from +1 to 0, then −1. (+1/0) lies 0.27 eV above the valence-band top and 1.90 eV below the conduction-band bottom. (0/−1) lies 0.38 eV above the valence-band top and 1.80 eV below the conduction-band bottom.", "Counting from the valence-band top, the study from r²SCAN+rVV10's energies, in the same gap, has (+1/−1) at 0.38 eV.", "At a charge of −1, it has 6 S at 2.80 to 3.12 Å, where Bi had 6 S at 2.66 to 3.09 Å. At a charge of 0, with one unpaired electron and 66% of the atoms' spin on one Pb and five S, it has 6 S at 2.73 to 3.06 Å, where Bi had 6 S at 2.66 to 3.09 Å. At a charge of +1, it has 6 S at 2.67 to 3.20 Å, where Bi had 6 S at 2.66 to 3.09 Å, and lies 0.3 Å off the site.", "The charge 0 is stable by only 0.05 eV, which is within this method's error, so it may not be stable at all.", "The remaining notes are on the crystal's structure and ground state.", "Learned potentials relaxed some other structures of this formula and put them higher, and DFT didn't calculate them, so one may still be lower."]}, "run_times": {"this_property": ["Our DFT code, r²SCAN single point, 2 runs (20 atoms): 10 s (20 k-points) and 20 s (84 k-points) on 4 vCPUs (AMD EPYC).", "Our DFT code, r²SCAN single point with band energies, 2 runs (20 atoms, 20 k-points): 10 s (bands at 32 k-points) and 13 s (bands at 67 k-points) on 16 vCPUs (AMD EPYC).", "Our DFT code, r²SCAN single point with band energies, 3 runs (20 atoms): from 15 s (20 k-points, bands at 10 k-points) to 16 s (20 k-points, bands at 17 k-points) on 4 vCPUs (AMD EPYC), summing to 46 s.", "Our DFT code, HSE06 single point with band energies (20 atoms, 24 k-points, bands at 3 k-points): 90 s on 32 vCPUs (AMD EPYC).", "Our DFT code, r²SCAN DFPT Γ-point phonons, permittivity and Born charges with their ground state (20 atoms, 36 k-points, further k-points of its own for the field's response): 70 s on 16 vCPUs (AMD EPYC).", "pydefect, finite-size charge corrections, 16 runs: 2 to 4 s each on 4 vCPUs, summing to 40 s.", "Its runs, timed or not, include those on the perfect crystal, and the semilocal search for the defect's structures."]}}